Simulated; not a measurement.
{"formula": "Nd2ScSi2", "space_group": "P4/mbm", "property": "optical response and colour of a metal", "method": {"name": "r²SCAN", "program": "our DFT code", "known_error": "In our tests on 21 metals, its reflectance near 633 nm missed the measured one by 4 percentage points in the median, but by 19 to 28 in copper, TiN and AuAl₂, and in an earlier test by 38 in VN."}, "notes": ["The spectrum is that of independent particles, without local fields or spin–orbit coupling. The free electrons' damping isn't calculated, but taken as 0.1 eV. The transitions between bands are smeared by 0.1 eV, and their lifetimes, which would smooth peaks and dips, are left out.", "A reflectance is a flat surface's at normal incidence, and the colour is that of its mirror reflection in daylight. They and ε are means over polarisations. The film is free-standing and has that mean ε, and the sunlight is AM1.5G. The sphere is far smaller than the wavelength, and a value for a range is a mean over photon energy. The dip is the lowest clear local minimum from 390 to 750 nm, and its place is only rough.", "These are the figures of the magnetic order that is given, and can change much with that order. The plasma energy and colour can be far off if the moments are false. The 4f electrons of Nd are held in the core, so every transition from or to them is missing.", "The lowest plasmon is taken as the first energy at which ε₁ rises through zero with an ε₂ under 2, or under 5 if that zero is sharp. The strongest peak of energy loss can lie far higher. Over 8 eV ε₁ often grazes zero, so the plasmon can be many eV wide, and another zero could have counted. Its energy hasn't been tested against measurement.", "The remaining notes are on the crystal's structure and ground state.", "Nd is calculated as trivalent, with its 4f electrons held in the core, so their moment and levels are left out. Its PAW file is pslibrary's, regenerated with an added f projector that was set by agreement with VASP."], "caution": "The crystal's structure or ground state is in some doubt; see the notes after the results.", "structure": {"cell": {"a": 7.391, "c": 4.428}, "sites": [["Nd", "4g", 0.1773, 0.6773, 0], ["Sc", "2b", 0, 0, 0.5], ["Si", "4h", 0.3822, 0.8822, 0.5]], "relaxed_in": "r²SCAN", "starting_structure": "a calculated one from the Materials Project"}, "values": {"unscreened_plasma_energy_of_free_electrons_eV": 2.27, "least_unscreened_plasma_energy_over_polarisations_eV": 2.14, "polarisation_of_plasmon_and_onset": "none, as they are those of the mean ε", "lowest_plasmon_eV": 14.22, "interband_onset_eV": null, "reflectance_percent": {"450 nm": 46, "550 nm": 46, "633 nm": 47, "650 nm": 47}, "permittivity_at_633_nm": {"ε1": 4.2, "ε2": 16}, "dip_in_reflectance": {"wavelength_nm": 580, "reflectance_percent": 45}, "interband_ε2": {"0.5 eV": 26, "0.75 eV": 20, "1 eV": 19, "1.25 eV": 28, "1.5 eV": 25, "2 eV": 16, "3 eV": 10, "5 eV": 11}, "colour_CIELAB": {"L*": 74, "a*": -2, "b*": 1, "C*": 2}, "sunlight_absorbed_by_an_opaque_piece_percent": 51, "daylight_through_a_10_nm_film_percent": 28, "width_of_hyperbolic_range_eV": 0.0, "absorption_of_a_small_sphere_in_water_um2_per_um3": {"400 to 700 nm": 16, "700 to 1350 nm": 5.0}, "mean_interband_ε2_from_800_to_2500_nm": 23}, "ground_state": {"method": "r²SCAN", "program": "our DFT code", "energy_above_hull_meV_per_atom": 0, "magnetic_order_without_4f_moments": "ferromagnetic"}, "notes_on_the_results": {"notes": ["The free electrons' plasma energy is 2.27 eV (2.3 across c and 2.1 along c). The mean ε₁ first rises through zero at 0.45 eV, but with an ε₂ of 33 that is too damped to count as a plasmon. The lowest zero that is sharp, or has little loss, is the plasmon at 14.22 eV.", "Up to 8 eV, the mean ε₂ of the transitions between bands has a local peak of 28 at 1.3 eV. It is already over 1 at 0.3 eV, the lowest energy that is looked at, so no onset is given. A clear window, in which it stays under 1 just above the plasmon, is looked for only where the plasmon lies under 5 eV.", "The absorption of a small sphere of it in water has no strong, clear peak between 0.5 and 5 eV, but rises to 44 μm² per μm³ by 5 eV. The sphere's plasmon needs ε₁ near −3.5 and a small ε₂.", "From 2.69 eV to 2.98 eV, ε₁ is negative for one polarisation and positive for another, and that is the widest of several such stretches. But to count as hyperbolic it has to be larger in size than ε₂ in both, and no such range is 0.05 eV wide. Within that stretch it comes nearest at 2.88 eV, where ε is 1.9 + 10i across c and −1.6 + 12i along c.", "The remaining notes are on the crystal's structure and ground state.", "DFT often gives a metal weak moments, outside its 4f shells, that the real one lacks, so this one's may not be real."]}, "run_times": {"this_property": ["Our DFT code, r²SCAN single point with independent-particle optics (10 atoms, 350 k-points, 98 empty bands, spin-polarised): 6.5 min on 16 vCPUs (AMD EPYC)."]}}